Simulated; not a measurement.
{"material": "Tb on CdSe(000-1)", "family": "semiconductors under one contact", "design": {"semiconductor": "CdSe", "face": "(000-1)", "contact": "Tb"}, "name": "Tb on CdSe(000-1)", "semiconductor": "CdSe", "semiconductor_face": "(000-1)", "contact": "Tb", "contact_structure": "hcp", "contact_space_group": "P6_3/mmc", "spin": "none, so any magnetic order is left out", "terminating_element": null, "segregated_element": null, "method": "Periodic cells of alternating semiconductor and contact, each with two interfaces and its own orientation of the contact, which takes the strain. The learned potential PET-MAD chose each cell's endings and arrangement. Our DFT code then relaxed all but the semiconductor's middle in r²SCAN (PAW, 480 eV). A barrier joins r²SCAN's Fermi level to the bulk's HSE06 band edges through the electrostatic potential in that middle, with spin–orbit coupling in the valence edge. It is the named face's, and the interface energy is the mean of that face's and the opposite one's. The interface energy is against the bulk semiconductor and the strained contact, whose strain energy is the learned potential's, at the chemical potentials given, which are in the middle of any range that is left free, and against the pure element for any added atoms. That with no reservoir has each cell at the potentials that favour it least, of those that the two crystals allow. A relaxation has settled once its forces are under 0.12 eV/Å and the next step promises under 0.03 eV, or once they are under 0.35 eV/Å and two steps have gained under 0.03 eV.", "check_against_measurements": {"summary": "The calculated electron barriers were compared with 84 published values, for cleanly laid metals and a few silicides on 16 semiconductors, and their difference between two semiconductors under one contact was 0.42 eV off (root mean square), or 0.38 eV without two partly finished cases. Diamond, SiC, GaN and ZnO were then set aside, as their barriers had been 0.6 to 1.2 eV off in separate checks of changing the contact, and on the other eleven it was 0.30 eV off, against 0.58 eV for predicting none, with barriers that were 0.16 eV too low on average, and nearly 0.4 eV on ZnS, ZnTe and CdTe. The difference between two contacts on one III–V crystal was worse than predicting none, and so was that between two nitrides or other such compounds on Si or Ge. On Ge, counting a later comparison, six of the seven contacts that were calculated under 0.35 eV measure 0.49 to 0.60. The ordered alloys, InAs, GaSb, AlSb, AlP, BP, BAs, BeTe, CdSe, the polar faces of CdS, compound contacts on any of these but Si and Ge, hole barriers, interface energies and the effect of changing the face are unchecked.", "properties": {"electron barrier": {"bar": "missed, with an error in a change of 0.42 eV, against a bar of 0.40 and 1.50 for predicting no change, once two partly finished cases are counted", "least_change_taken_as_resolved": "0.45 eV"}}, "failed": {"a barrier's change between two contacts on one III–V crystal": "an error in a change of 0.22 eV, against a bar of 0.40 and 0.17 for predicting no change", "a barrier's change between two nitrides or other such compounds on Si or Ge": "an error in a change of 0.36 eV, against a bar of 0.40 and 0.26 for predicting no change"}}, "known_limit": "Where our DFT code holds a lanthanide's 4f shell in the core, it uses pslibrary's PAW files with an added f projector. That projector was set by agreement with VASP, so a repeat in VASP isn't wholly independent.", "notes": ["on this polar face the barrier is rough, as the potential's slope in the semiconductor's middle is followed in a straight line to the face", "the 4f electrons of Tb are held in the core, as for a trivalent atom", "every interface is clean and at 0 K; the search lets the outer 3 to 4 Å of each crystal mix, which for a reactive metal can take up most or all of the contact, as that may be only 11 Å thick", "the search is short and can miss the lowest arrangement, and the barriers have no image lowering or band bending", "the k-mesh is shifted to leave out the zone's centre, so states at a band's very edge aren't sampled; a negative barrier means that the Fermi level lies in the band, and its size is rough", "VASP supplied the band edges' small steps from the k-mesh to the true extrema, and the spin–orbit shift", "the learned potential was given Y in place of Tb", "the search could add or remove outer atoms, so the element that meets the contact needn't be the one that usually ends this face"], "caution": "Some of these results are doubtful; see the notes after them.", "electron_barrier_eV": -0.24, "hole_barrier_eV": 1.65, "hse06_band_gap_eV": 1.41, "interface_energy_J_per_m2": -3.09, "interface_energy_with_no_reservoir_J_per_m2": -2.41, "values_are": "means over the cells", "cells_without_a_result": 0, "barrier_standard_error_eV": 0.38, "barrier_standard_error_is": "from these cells' scatter", "chemical_potentials_against_the_elements_eV": {"Cd": -0.76, "Se": -0.76, "Tb": 0.0}, "cells": [{"contact_face": "(0001)", "contact_strains_percent": [3.0, 3.0], "area_angstrom2": 49.1, "formula": "Cd21Se27Tb22", "electron_barrier_eV": 0.14, "hole_barrier_eV": 1.28, "interface_energy_J_per_m2": -3.05, "rough_electron_barrier_at_the_opposite_face_eV": -0.64, "k_mesh": [4, 4, 1], "largest_force_eV_per_angstrom": 0.067, "relaxation_settled": true, "thickest_mixed_layer_angstrom": 1.6, "contact_atoms": 22, "contact_atoms_over_3.6_angstrom_from_the_semiconductors": 10, "structure_from_the_learned_potential": {"lattice_angstrom": [[6.519, 3.764, 0.0], [-6.519, 3.764, 0.0], [1.104, -3.134, 42.857]], "species": ["Tb", "Tb", "Tb", "Tb", "Se", "Se", "Tb", "Tb", "Tb", "Se", "Se", "Se", "Cd", "Cd", "Cd", "Se", "Se", "Se", "Cd", "Cd", "Cd", "Se", "Se", "Se", "Cd", "Cd", "Cd", "Se", "Se", "Se", "Cd", "Cd", "Cd", "Se", "Se", "Se", "Cd", "Cd", "Cd", "Se", "Se", "Se", "Cd", "Cd", "Cd", "Se", "Se", "Se", "Cd", "Cd", "Cd", "Se", "Se", "Tb", "Tb", "Tb", "Se", "Se", "Tb", "Tb", "Tb", "Tb", "Tb", "Tb", "Tb", "Tb", "Tb", "Tb", "Tb", "Tb"], "cartesian_positions_angstrom": [[-4.345, 5.031, -16.808], [-1.147, 3.185, -16.811], [2.181, 4.945, -16.801], [-1.015, 6.95, -16.8], [4.349, 5.03, -14.866], [-0.0, 5.026, -14.869], [-0.01, 2.536, -13.352], [2.172, 6.268, -13.353], [-2.149, 6.299, -13.341], [-6.489, 3.793, -11.992], [2.176, 3.751, -11.992], [-2.196, 3.789, -11.995], [0.005, 0.012, -9.252], [-2.174, 3.776, -9.256], [2.175, 3.772, -9.252], [2.175, 1.265, -8.448], [-2.172, 1.266, -8.456], [0.001, 5.029, -8.456], [2.173, 1.255, -5.757], [-2.173, 1.255, -5.757], [0.0, 5.018, -5.757], [-2.173, 3.764, -4.877], [0.0, 0.0, -4.877], [2.173, 3.764, -4.877], [-2.173, 3.764, -2.212], [0.0, 0.0, -2.212], [2.173, 3.764, -2.212], [2.173, 1.255, -1.332], [-2.173, 1.255, -1.332], [0.0, 5.018, -1.332], [2.173, 1.255, 1.332], [-2.173, 1.255, 1.332], [0.0, 5.018, 1.332], [-2.173, 3.764, 2.212], [0.0, 0.0, 2.212], [2.173, 3.764, 2.212], [-2.173, 3.764, 4.877], [0.0, 0.0, 4.877], [2.173, 3.764, 4.877], [2.173, 1.255, 5.757], [-2.173, 1.255, 5.757], [0.0, 5.018, 5.757], [2.155, 1.272, 8.414], [-2.196, 1.237, 8.356], [0.013, 4.986, 8.413], [-2.184, 3.743, 9.27], [-0.022, -0.008, 9.271], [2.184, 3.764, 9.371], [-0.461, 0.58, 11.797], [-1.915, 3.078, 11.801], [2.723, 4.083, 11.97], [-4.295, 4.756, 12.753], [-0.203, 5.195, 12.757], [0.314, 2.703, 14.257], [2.053, 6.124, 14.309], [4.148, 2.477, 14.31], [-2.158, 3.673, 15.645], [-0.073, 0.062, 15.64], [-4.349, 3.922, 17.582], [2.177, 3.764, 17.547], [-0.939, 5.566, 17.582], [-1.201, 1.813, 17.604], [0.009, 0.006, 20.434], [-3.298, 1.913, 20.384], [3.315, 1.911, 20.366], [0.024, 3.72, 20.378], [-1.064, 5.646, 23.212], [2.216, 3.764, 23.265], [-4.349, 3.759, 23.271], [-1.091, 1.916, 23.27]]}, "structure_relaxed_in_r2scan": {"lattice_angstrom": [[6.519, 3.764, 0.0], [-6.519, 3.764, 0.0], [1.1, -3.17, 42.819]], "species": ["Tb", "Tb", "Tb", "Tb", "Se", "Se", "Tb", "Tb", "Tb", "Se", "Se", "Se", "Cd", "Cd", "Cd", "Se", "Se", "Se", "Cd", "Cd", "Cd", "Se", "Se", "Se", "Cd", "Cd", "Cd", "Se", "Se", "Se", "Cd", "Cd", "Cd", "Se", "Se", "Se", "Cd", "Cd", "Cd", "Se", "Se", "Se", "Cd", "Cd", "Cd", "Se", "Se", "Se", "Cd", "Cd", "Cd", "Se", "Se", "Tb", "Tb", "Tb", "Se", "Se", "Tb", "Tb", "Tb", "Tb", "Tb", "Tb", "Tb", "Tb", "Tb", "Tb", "Tb", "Tb"], "cartesian_positions_angstrom": [[-4.36, 5.022, -16.861], [-1.212, 3.223, -16.778], [2.186, 4.891, -16.778], [-0.964, 6.978, -16.786], [4.348, 5.029, -14.851], [0.016, 5.02, -14.842], [-0.032, 2.518, -13.327], [2.184, 6.234, -13.318], [-2.138, 6.306, -13.329], [-6.481, 3.777, -11.957], [2.178, 3.729, -11.961], [-2.198, 3.786, -11.964], [0.004, 0.0, -9.275], [-2.173, 3.766, -9.281], [2.176, 3.76, -9.278], [2.176, 1.255, -8.425], [-2.171, 1.258, -8.432], [0.003, 5.019, -8.431], [2.173, 1.255, -5.757], [-2.173, 1.255, -5.757], [0.0, 5.018, -5.757], [-2.173, 3.764, -4.877], [0.0, 0.0, -4.877], [2.173, 3.764, -4.877], [-2.173, 3.764, -2.212], [0.0, 0.0, -2.212], [2.173, 3.764, -2.212], [2.173, 1.255, -1.332], [-2.173, 1.255, -1.332], [0.0, 5.018, -1.332], [2.173, 1.255, 1.332], [-2.173, 1.255, 1.332], [0.0, 5.018, 1.332], [-2.173, 3.764, 2.212], [0.0, 0.0, 2.212], [2.173, 3.764, 2.212], [-2.173, 3.764, 4.877], [0.0, 0.0, 4.877], [2.173, 3.764, 4.877], [2.173, 1.255, 5.757], [-2.173, 1.255, 5.757], [0.0, 5.018, 5.757], [2.198, 1.295, 8.451], [-2.167, 1.258, 8.379], [0.054, 5.021, 8.449], [-2.145, 3.769, 9.241], [0.013, 0.018, 9.263], [2.224, 3.79, 9.375], [-0.634, 0.34, 11.837], [-2.211, 3.061, 11.829], [2.844, 4.169, 11.997], [-4.357, 5.063, 12.734], [0.01, 4.988, 12.77], [-0.004, 2.487, 14.108], [2.099, 6.38, 14.137], [4.394, 2.426, 14.153], [-2.206, 3.711, 15.687], [-0.071, 0.015, 15.72], [-4.369, 3.897, 17.641], [2.167, 3.782, 17.745], [-1.027, 5.565, 17.65], [-1.187, 1.852, 17.666], [0.02, -0.003, 20.499], [-3.25, 1.935, 20.486], [3.306, 1.875, 20.413], [0.005, 3.737, 20.45], [-1.098, 5.629, 23.194], [2.185, 3.697, 23.202], [-4.392, 3.759, 23.272], [-1.086, 1.904, 23.234]]}}, {"contact_face": "(10-10)", "contact_strains_percent": [3.0, -3.5], "area_angstrom2": 81.8, "formula": "Cd35Se43Tb33", "electron_barrier_eV": -0.61, "hole_barrier_eV": 2.03, "interface_energy_J_per_m2": -3.13, "rough_electron_barrier_at_the_opposite_face_eV": -0.4, "depth_of_the_deepest_atom_whose_bonding_differs_from_the_bulks_angstrom": 4.4, "k_mesh": [4, 4, 1], "largest_force_eV_per_angstrom": 0.108, "relaxation_settled": true, "thickest_mixed_layer_angstrom": 4.9, "contact_atoms": 33, "contact_atoms_over_3.6_angstrom_from_the_semiconductors": 6, "structure_from_the_learned_potential": {"lattice_angstrom": [[6.519, 3.764, 0.0], [-8.692, 7.528, 0.0], [-4.168, 1.255, 38.687]], "species": ["Tb", "Tb", "Tb", "Tb", "Tb", "Tb", "Tb", "Tb", "Se", "Se", "Se", "Se", "Se", "Se", "Tb", "Tb", "Tb", "Tb", "Tb", "Cd", "Cd", "Cd", "Cd", "Cd", "Se", "Se", "Se", "Se", "Se", "Cd", "Cd", "Cd", "Cd", "Cd", "Se", "Se", "Se", "Se", "Se", "Cd", "Cd", "Cd", "Cd", "Cd", "Se", "Se", "Se", "Se", "Se", "Cd", "Cd", "Cd", "Cd", "Cd", "Se", "Se", "Se", "Se", "Se", "Cd", "Cd", "Cd", "Cd", "Cd", "Se", "Se", "Se", "Se", "Se", "Cd", "Cd", "Cd", "Cd", "Cd", "Se", "Se", "Se", "Se", "Se", "Cd", "Cd", "Cd", "Tb", "Tb", "Cd", "Se", "Se", "Tb", "Cd", "Tb", "Se", "Tb", "Se", "Tb", "Se", "Tb", "Tb", "Se", "Se", "Tb", "Tb", "Tb", "Tb", "Tb", "Tb", "Tb", "Tb", "Tb", "Tb", "Tb", "Tb"], "cartesian_positions_angstrom": [[-4.256, 10.112, -16.279], [1.131, 0.628, -16.112], [1.574, 7.18, -15.914], [-1.62, 5.35, -15.876], [-1.922, 1.998, -14.955], [-1.386, 8.67, -14.954], [-4.595, 6.788, -14.795], [1.403, 3.892, -14.799], [2.966, 1.702, -14.097], [5.958, 3.448, -13.77], [2.288, 6.145, -13.112], [-2.226, 6.457, -13.101], [-0.372, 2.979, -12.767], [-6.296, 5.743, -12.772], [1.525, 0.903, -11.947], [-2.157, 8.755, -11.312], [-4.095, 4.984, -11.295], [4.303, 5.058, -11.305], [0.079, 5.28, -11.31], [-4.653, 7.719, -9.842], [2.151, 3.435, -9.824], [0.058, 7.646, -9.438], [-2.052, 3.777, -9.439], [6.458, 3.74, -9.483], [2.037, 1.191, -8.361], [-4.303, 5.205, -8.453], [-2.298, 8.748, -8.461], [4.242, 4.952, -8.46], [0.162, 4.996, -8.452], [2.173, 1.255, -5.757], [-4.346, 5.018, -5.757], [-2.173, 8.782, -5.757], [4.346, 5.018, -5.757], [0.0, 5.018, -5.757], [-4.346, 7.528, -4.877], [-2.173, 3.764, -4.877], [0.0, 7.528, -4.877], [0.0, 0.0, -4.877], [2.173, 3.764, -4.877], [-4.346, 7.528, -2.212], [-2.173, 3.764, -2.212], [0.0, 7.528, -2.212], [0.0, 0.0, -2.212], [2.173, 3.764, -2.212], [2.173, 1.255, -1.332], [-4.346, 5.018, -1.332], [-2.173, 8.782, -1.332], [4.346, 5.018, -1.332], [0.0, 5.018, -1.332], [2.173, 1.255, 1.332], [-4.346, 5.018, 1.332], [-2.173, 8.782, 1.332], [4.346, 5.018, 1.332], [0.0, 5.018, 1.332], [-4.346, 7.528, 2.212], [-2.173, 3.764, 2.212], [0.0, 7.528, 2.212], [0.0, 0.0, 2.212], [2.173, 3.764, 2.212], [-4.346, 7.528, 4.877], [-2.173, 3.764, 4.877], [0.0, 7.528, 4.877], [0.0, 0.0, 4.877], [2.173, 3.764, 4.877], [2.173, 1.255, 5.757], [-4.346, 5.018, 5.757], [-2.173, 8.782, 5.757], [4.346, 5.018, 5.757], [0.0, 5.018, 5.757], [2.161, 1.376, 8.33], [-4.495, 5.088, 8.325], [-2.066, 8.866, 8.408], [4.318, 4.752, 8.405], [0.222, 4.966, 8.373], [-2.193, 3.673, 8.895], [0.016, 7.456, 9.574], [-4.338, 7.615, 9.23], [2.153, 3.663, 9.677], [0.084, 0.09, 9.518], [-2.084, 5.578, 10.856], [2.577, 7.173, 11.032], [5.154, 3.232, 11.928], [-4.142, 7.514, 12.012], [1.062, 1.649, 12.095], [2.782, 4.934, 12.717], [0.096, 10.013, 12.94], [-0.258, 4.12, 12.802], [-0.092, 7.098, 12.631], [3.425, 2.488, 14.064], [-2.974, 4.41, 13.828], [-2.483, 7.094, 14.307], [-2.218, 9.816, 14.609], [0.608, 1.217, 14.886], [-5.204, 7.283, 15.466], [1.406, 6.693, 15.099], [0.857, 3.938, 15.527], [4.252, 5.223, 15.602], [-0.534, 9.378, 16.883], [-1.808, 4.076, 16.493], [-1.813, 6.814, 17.101], [1.984, 8.074, 17.517], [3.868, 2.582, 17.494], [7.153, 4.448, 17.655], [-4.243, 7.437, 19.609], [1.851, 4.784, 19.287], [-0.9, 9.303, 19.807], [-1.542, 2.932, 19.224], [-1.229, 6.137, 20.696], [4.891, 3.38, 20.706], [2.116, 7.961, 20.866], [1.608, 1.447, 20.741]]}, "structure_relaxed_in_r2scan": {"lattice_angstrom": [[6.519, 3.764, 0.0], [-8.692, 7.528, 0.0], [-4.186, 1.259, 38.696]], "species": ["Tb", "Tb", "Tb", "Tb", "Tb", "Tb", "Tb", "Tb", "Se", "Se", "Se", "Se", "Se", "Se", "Tb", "Tb", "Tb", "Tb", "Tb", "Cd", "Cd", "Cd", "Cd", "Cd", "Se", "Se", "Se", "Se", "Se", "Cd", "Cd", "Cd", "Cd", "Cd", "Se", "Se", "Se", "Se", "Se", "Cd", "Cd", "Cd", "Cd", "Cd", "Se", "Se", "Se", "Se", "Se", "Cd", "Cd", "Cd", "Cd", "Cd", "Se", "Se", "Se", "Se", "Se", "Cd", "Cd", "Cd", "Cd", "Cd", "Se", "Se", "Se", "Se", "Se", "Cd", "Cd", "Cd", "Cd", "Cd", "Se", "Se", "Se", "Se", "Se", "Cd", "Cd", "Cd", "Tb", "Tb", "Cd", "Se", "Se", "Tb", "Cd", "Tb", "Se", "Tb", "Se", "Tb", "Se", "Tb", "Tb", "Se", "Se", "Tb", "Tb", "Tb", "Tb", "Tb", "Tb", "Tb", "Tb", "Tb", "Tb", "Tb", "Tb"], "cartesian_positions_angstrom": [[-4.279, 10.115, -16.379], [1.097, 0.62, -16.148], [1.547, 7.184, -15.897], [-1.618, 5.341, -15.883], [-1.936, 1.996, -14.975], [-1.404, 8.66, -14.978], [-4.588, 6.792, -14.905], [1.401, 3.914, -14.879], [2.983, 1.717, -14.139], [5.912, 3.425, -13.652], [2.29, 6.15, -13.066], [-2.235, 6.456, -13.078], [-0.363, 2.994, -12.783], [-6.285, 5.718, -12.789], [1.529, 0.876, -12.057], [-2.134, 8.738, -11.309], [-4.075, 4.974, -11.368], [4.322, 5.092, -11.306], [0.066, 5.295, -11.359], [-4.667, 7.699, -9.749], [2.15, 3.421, -9.752], [0.063, 7.64, -9.381], [-2.059, 3.786, -9.384], [6.465, 3.747, -9.457], [2.033, 1.189, -8.329], [-4.3, 5.189, -8.434], [-2.289, 8.742, -8.445], [4.242, 4.965, -8.444], [0.161, 4.995, -8.438], [2.173, 1.255, -5.757], [-4.346, 5.018, -5.757], [-2.173, 8.782, -5.757], [4.346, 5.018, -5.757], [0.0, 5.018, -5.757], [-4.346, 7.528, -4.877], [-2.173, 3.764, -4.877], [0.0, 7.528, -4.877], [0.0, 0.0, -4.877], [2.173, 3.764, -4.877], [-4.346, 7.528, -2.212], [-2.173, 3.764, -2.212], [0.0, 7.528, -2.212], [0.0, 0.0, -2.212], [2.173, 3.764, -2.212], [2.173, 1.255, -1.332], [-4.346, 5.018, -1.332], [-2.173, 8.782, -1.332], [4.346, 5.018, -1.332], [0.0, 5.018, -1.332], [2.173, 1.255, 1.332], [-4.346, 5.018, 1.332], [-2.173, 8.782, 1.332], [4.346, 5.018, 1.332], [0.0, 5.018, 1.332], [-4.346, 7.528, 2.212], [-2.173, 3.764, 2.212], [0.0, 7.528, 2.212], [0.0, 0.0, 2.212], [2.173, 3.764, 2.212], [-4.346, 7.528, 4.877], [-2.173, 3.764, 4.877], [0.0, 7.528, 4.877], [0.0, 0.0, 4.877], [2.173, 3.764, 4.877], [2.173, 1.255, 5.757], [-4.346, 5.018, 5.757], [-2.173, 8.782, 5.757], [4.346, 5.018, 5.757], [0.0, 5.018, 5.757], [2.173, 1.384, 8.367], [-4.453, 5.066, 8.359], [-2.043, 8.867, 8.463], [4.335, 4.803, 8.428], [0.212, 4.974, 8.407], [-2.162, 3.689, 8.919], [0.044, 7.47, 9.549], [-4.324, 7.61, 9.19], [2.187, 3.699, 9.655], [0.09, 0.111, 9.512], [-2.077, 5.646, 10.897], [2.647, 7.23, 11.149], [5.123, 3.098, 11.901], [-4.196, 7.484, 12.004], [0.896, 1.613, 12.148], [2.85, 4.857, 12.638], [-0.05, 10.106, 12.892], [-0.261, 4.175, 12.77], [-0.07, 7.229, 12.617], [3.364, 2.459, 14.075], [-2.888, 4.442, 13.923], [-2.46, 7.125, 14.283], [-2.282, 9.841, 14.64], [0.63, 1.242, 14.924], [-5.173, 7.235, 15.468], [1.453, 6.713, 15.044], [0.877, 3.966, 15.525], [4.215, 5.178, 15.566], [-0.501, 9.363, 16.877], [-1.757, 4.008, 16.571], [-1.834, 6.803, 17.052], [2.012, 8.048, 17.512], [3.865, 2.603, 17.548], [7.084, 4.413, 17.663], [-4.28, 7.417, 19.622], [1.856, 4.774, 19.27], [-0.9, 9.309, 19.81], [-1.569, 2.89, 19.322], [-1.241, 6.145, 20.684], [4.87, 3.351, 20.701], [2.092, 7.937, 20.856], [1.592, 1.438, 20.706]]}}], "notes_on_the_results": {"notes": ["in cells 1 and 2 the two interfaces together are rich in the semiconductor's anions, as the search could choose among a face's endings and add atoms; a real contact with fewer to draw on could have another barrier", "at electron barriers under 0.16 eV the Fermi level is inside r²SCAN's own conduction band, whose electrons may hold the barrier up", "in all of its cells the two crystals have mixed, so the interface isn't abrupt: the barrier there is that of the mixed layer found, and not of the contact's own crystal and face, and the interface energy includes the heat of that reaction, as far as this thin cell and short search let it go", "the search could add or remove atoms at the chemical potentials given, as if from a reservoir, and the interface energy includes what that gained; had the two crystals been their only source, with pure elements left over, the same cells would give −2.41 J/m², or less if those elements reacted in turn", "the calculated gap is 0.2 to 0.4 eV narrower than the measured one"]}, "run_times": ["structure search with the learned potential PET-MAD, 2 runs (70 to 111 atoms): 487 to 543 s each on 16 vCPUs (AMD EPYC).", "r²SCAN relaxation in our DFT code, 2 runs (70 to 111 atoms): 184 to 193 s each on 16 vCPUs (AMD EPYC).", "r²SCAN single point in our DFT code (70 atoms): 449 s on 16 vCPUs (AMD EPYC).", "r²SCAN single point in our DFT code (111 atoms): 398 s on 16 vCPUs (AMD EPYC)."]}